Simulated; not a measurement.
{"formula": "AgCuRe2O8", "space_group": "C2/m", "property": "Bader charges", "method": {"name": "r²SCAN+rVV10, with Bader's analysis of the density", "program": "our DFT code", "known_error": "In our tests on over 100 crystals, our DFT code's and VASP's mean charges of an element differed by 0.01 e in the median, and by about 0.3 e at most, in perchlorates, where our DFT code's match a calculation with all the electrons."}, "notes": ["A Bader charge is not an oxidation state: in a salt it's usually smaller, and in an alloy it also counts how the atoms share the space.", "Our own script averages the atoms' charges, and gives any maximum of the density on a bond between two like atoms of a non-metal or metalloid to those atoms.", "The values leave out spin–orbit coupling.", "The remaining notes are on the crystal's structure and ground state.", "r²SCAN binds monovalent Cu in oxides too weakly against divalent Cu and the metal, by about 0.1 eV for each Cu atom in our test against measurement. So it makes Cu₂O unstable against CuO and Cu, though the real one is stable.", "r²SCAN+rVV10 puts Cu's and Ag's filled d levels too high, so such a compound's gap is typically 0.8 to 1.5 eV too narrow, and can close."], "caution": "The crystal's structure or ground state is in some doubt; see the notes after the results.", "values": {"mean_charges_e": {"Ag": 0.72, "Cu": 1.07, "Re": 2.87, "O": -0.94}, "mean_basin_volumes_Å3": {"Ag": 24.9, "Cu": 10.5, "Re": 11.7, "O": 15.5}}, "structure": {"cell": {"a": 9.939, "b": 5.573, "c": 7.042, "beta": 110.28}, "sites": [["Ag", "2a", 0, 0, 0], ["Cu", "2d", 0, 0.5, 0.5], ["Re", "4i", 0.2323, 0, 0.7485], ["O", "4i", 0.206, 0, 0.9836], ["O", "4i", 0.4138, 0, 0.7854], ["O", "8j", 0.1515, 0.2514, 0.6118]], "relaxed_in": "r²SCAN+rVV10", "starting_structure": "a calculated one from the Alexandria database"}, "ground_state": {"method": "r²SCAN+rVV10", "program": "our DFT code", "energy_above_hull_meV_per_atom": 94, "magnetic_order": "none"}, "notes_on_the_results": {"notes": ["The remaining notes are on the crystal's structure and ground state.", "The crystal's relaxation moved far from the starting structure.", "The crystal's strongest bonds, judged by their lengths, formed layers before its relaxation, and now form a three-dimensional network."]}, "run_times": {"this_property": ["Our DFT code, r²SCAN+rVV10 single point with Bader charges (12 atoms, 245 k-points): 18 s on 16 vCPUs (Intel Xeon)."]}}